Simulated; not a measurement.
{"material": "amorphous Si₆₇La₃₃ oxide", "nominal_atomic_percent": {"La": 11.64, "O": 64.73, "Si": 23.63}, "how_its_cells_were_made": "The learned potential PET-MAD-S 1.6 cooled 6 melts of about 102 atoms (starting temperature 3800 to 4300 K) at 84 to 94 K/ps, with its pressure corrected to DFT's, to 45% of their starting temperature, and then to 300 K in a few ps. VASP, in r²SCAN+rVV10 without spin, then relaxed each glass's atoms and volume at 0 K. Springs kept the hot anions from pairing. So fast a quench leaves more disorder than a real glass has, and the composition may really crystallise or unmix.", "cell": "Number 1 of 6. One cell's values scatter about the glass's.", "atoms_in_the_cell": {"La": 12, "O": 66, "Si": 24}, "structure": {"method": "A learned potential's quench, last relaxed in r²SCAN+rVV10 by our DFT code.", "cubic_cell_side_angstrom": 11.407, "positions_angstrom": {"La": [[9.21, 5.57, 2.91], [7.94, 2.62, 1.03], [9.97, 5.49, 10.36], [4.03, 3.45, 2.03], [4.1, 4.17, 6.65], [2.97, 10.4, 2.19], [9.19, 9.37, 5.35], [1.42, 5.2, 4.15], [3.12, 1.22, 9.93], [4.55, 8.21, 9.69], [1.1, 10.3, 7.29], [5.95, 11.27, 4.29]], "O": [[11.24, 6.9, 3.41], [1.94, 8.96, 5.68], [4.88, 10.64, 10.02], [0.48, 8.87, 1.58], [0.79, 2.02, 11.29], [3.24, 11.07, 8.03], [11.02, 11.15, 5.51], [5.06, 0.71, 6.18], [0.92, 4.56, 10.82], [9.31, 9.38, 1.06], [8.2, 5.12, 4.97], [10.61, 8.93, 7.28], [5.81, 6.61, 10.88], [3.5, 2.2, 7.76], [5.99, 4.39, 1.17], [4.48, 8.09, 6.19], [8.26, 4.81, 7.66], [3.35, 3.53, 10.75], [10.36, 3.66, 0.85], [6.11, 8.58, 8.17], [10.54, 6.63, 0.91], [4.15, 6.17, 1.94], [9.65, 2.48, 5.62], [5.19, 10.78, 1.87], [6.63, 6.63, 6.48], [10.53, 1.54, 3.41], [8.07, 5.04, 0.05], [1.38, 0.48, 3.6], [6.13, 1.04, 11.25], [5.88, 1.92, 2.22], [2.35, 3.01, 4.69], [4.34, 4.96, 4.19], [9.35, 0.93, 7.69], [1.7, 6.61, 1.73], [7.47, 0.13, 9.28], [3.17, 7.31, 4.05], [7.37, 2.38, 6.81], [5.8, 3.99, 8.13], [11.29, 11.18, 0.67], [7.12, 9.37, 2.51], [8.16, 0.25, 5.33], [3.8, 1.14, 3.56], [2.41, 5.08, 8.71], [9.8, 1.09, 10.32], [2.42, 0.68, 5.89], [8.57, 3.18, 3.14], [3.68, 1.14, 0.84], [0.18, 6.42, 7.86], [6.85, 9.22, 5.65], [9.58, 7.34, 9.22], [9.26, 6.97, 6.57], [8.1, 0.27, 1.64], [10.83, 4.14, 4.02], [7.22, 6.75, 1.72], [3.03, 6.2, 10.95], [2.45, 7.74, 8.4], [1.58, 3.72, 1.87], [7.06, 9.91, 11.28], [3.98, 9.78, 4.18], [5.76, 7.36, 3.72], [10.58, 10.39, 3.14], [8.46, 7.67, 3.81], [0.87, 0.13, 9.6], [3.4, 8.5, 0.74], [8.08, 2.73, 9.27], [2.29, 5.79, 6.35]], "Si": [[11.21, 0.23, 4.01], [5.24, 0.83, 1.23], [11.35, 0.73, 10.76], [3.38, 8.59, 5.12], [7.11, 7.81, 2.95], [8.62, 1.45, 6.29], [8.06, 5.85, 6.36], [0.54, 3.47, 0.67], [6.64, 5.73, 0.49], [3.09, 6.95, 0.97], [8.68, 1.19, 9.13], [10.7, 9.98, 1.56], [6.07, 8.19, 6.63], [6.37, 11.06, 10.36], [1.83, 6.4, 7.8], [0.22, 7.27, 1.89], [4.46, 6.43, 3.54], [2.49, 1.43, 4.43], [7.87, 10.16, 1.27], [3.69, 0.78, 6.96], [2.49, 4.79, 10.31], [10.27, 7.44, 7.8], [9.85, 2.86, 4.07], [7.31, 3.52, 7.98]]}}, "density": {"method": "The volume that VASP's r²SCAN+rVV10 gave after the learned potential's quench.", "known_error": "It was 4% from the measured density (root mean square) in 45 oxide glasses and dense films.", "g_per_cm3": 3.8}, "thermal_conductivity": {"method": "Calculated by the harmonic theory of Allen and Feldman, in r²SCAN+rVV10 without spin, by our plane-wave PAW DFT code. That relaxed the cell's atoms again at its volume, to 0.003 eV/Å, and found its force constants by perturbation theory, at 500 eV and Γ. They were interpolated to 4×4×4 wavevectors, with the long-ranged forces of the Born charges. A mode's diffusivity sums its couplings to the others by the heat flux, and we gave that sum's delta function a Gaussian's standard deviation of 1.3 meV, which is four spacings of the lower half of the modes. The modes have Bose–Einstein statistics, and the structure is frozen at every temperature. Anharmonicity, the long free paths of sound waves, any electrons' heat and a film's interfaces are left out.", "known_error": "It usually reads low, and it failed its check on films. For about 55 bulk oxide glasses at room temperature, it gave a median 0.8 of the measured value, and 0.65 to 1.1 for eight in ten. About a quarter of those were measured as diffusivities, which we multiplied by our own heat capacities. For 19 oxide and nitride films the median was 0.8 too, but that range was 0.5 to 1.6, and it predicted the changes between one laboratory's films no better than assuming none. In–Zn and In–Ga–Zn oxides read 0.45 to 0.75, and no oxide of Hf or Zr could be checked. Other temperatures are nearly unchecked, and the cold values can be much lower still, as Si₃N₄'s was at 100 K.", "at_300_k_w_per_m_k": 0.616, "along_x_y_and_z_at_300_k_w_per_m_k": [0.612, 0.649, 0.587], "by_temperature_w_per_m_k": {"100 K": 0.328, "150 K": 0.439, "200 K": 0.516, "250 K": 0.573, "300 K": 0.616, "400 K": 0.676, "500 K": 0.714, "600 K": 0.74}}, "dielectric_response": {"method": "Perturbation theory in r²SCAN+rVV10 by our DFT code, on a shifted 2×2×2 mesh, with the ions' part from the harmonic modes at Γ. One soft mode can dominate that part in a cell.", "known_error": "These weren't themselves checked against measurements. In 356 oxide cells both constants were a median 2% above those of a method in VASP, whose static constant erred by about 25% against measured oxides. That one was 1.6 to 1.8 times too high for five of nine films with much La or Zr, and only 0.4 to 0.6 of the four highest measured constants, those of Nb₂O₅, SrTa₂O₆, LaLuO₃ and a bismuth borate.", "electronic_dielectric_constant": 2.86, "static_dielectric_constant": 9.38, "mean_born_charges_e": {"La": 3.95, "O": -1.9, "Si": 3.24}}, "run_times": ["r²SCAN+rVV10 relaxation, perturbation theory with a field and Allen–Feldman sums in our DFT code (102 atoms): 579 s on 16 vCPUs (AMD EPYC)."]}